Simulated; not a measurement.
{"film": "amorphous In–Ga–Zn oxide (In:Ga:Zn = 3:1:2)", "defect": "one added H", "method": "Plane-wave PAW DFT in VASP 6.6.1, with the potentials In_d, Ga_d_GW, Zn, O and H, at 450 eV, in a periodic amorphous cell of about 72 metal atoms, made self-consistent at the one k-point (¼, ¼, ¼). Each run begins with a rough one in PBEsol, which in a charged cell gives a BRMIX warning, as it starts from neutral atoms. Every run is a single point at a structure that r²SCAN relaxed in our DFT code, in a cell that a learned potential had quenched. A defect's structure is a minimum from a search about one site. It needn't be the lowest there, nor its charge the stable one. The cell has one defect for about 100 O, and a uniform background cancels any charge. Its O are matched to the perfect film's by the least movement, which also names any vacant site, and a distance from the defect is from the nearest of that site and its H. r²SCAN and LAK are meta-GGAs, and HSE06 is a screened hybrid. A hyperfine coupling, as ESR or ENDOR sees it, is between the cell's one unpaired electron and a nucleus, with the atoms at rest, scalar relativity and no spin–orbit coupling. It has an isotropic (Fermi contact) part and a dipolar one, and its principal values include both. The core's polarisation is included for O, and left out for the metals. The nuclear g-factors are 5.586 for ¹H, −0.758 for ¹⁷O, 1.231 for ¹¹⁵In, 1.344 for ⁶⁹Ga and 0.350 for ⁶⁷Zn, from PySCF's table. An atom's spin is that within its own sphere, so the atoms' spins add up to less than one, and H's small sphere holds only about 37% of a neutral H atom's. The spread is the share of the atoms over which the spin lies, by the participation ratio of their spins' sizes. The pattern's standard deviation is that in field of all the ESR lines together, resolved splittings included, from the couplings of all the cell's In, Ga and H, taken as those isotopes, over all directions, at a g of 2 and in a much greater field. It isn't one line's width, and where one nucleus gives most of it, ESR may see separate lines. In, Ga and Zn count as bonded to O within 2.65, 2.35 and 2.5 Å, and to H within 2.45, 2.2 and 2.25, and H to O within 1.3. Sites with no such form, which can be most of them, give no value. Two sites that lead to one form count once, and a quantity is over those that have it in all its methods.", "film's_making": "The film is modelled by 7 cubic, periodic and stoichiometric cells of 168 atoms, with no surface and no hydrogen of their own. A learned potential cooled each from a melt, at 10 K/ps from 1,900 to 700 K, at no pressure. 1 more of this film's cells was dropped for beginning to crystallise. r²SCAN relaxed the cells to zero pressure, though a cube keeps a shear stress of about 1 GPa, and aged them: it put a vacancy (neutral, and +2) or a proton at each O, or a hydride beside each metal atom, relaxed, undid that and relaxed again, and kept any form that was over 0.04 eV lower with no O–O or metal–metal bond. A wider search can still find lower ones. A sputtered or ALD film isn't made so, and its structure may differ.", "known_errors": "Such a form is almost never the stable one, and many sites have none. Of about 2,100, 99% lay over the mean of the two neighbouring charges in HSE06, and a neutral H atom by 1.7 to 3.2 eV. In eight small radicals in r²SCAN, each element's largest principal values were on average within 3% of those of PySCF with all electrons. In another, whose spin lies in a p orbital of O, r²SCAN's isotropic part there was 50% too large, and HSE06's 4%. At a Zn with spin in its d shell, the core's term that is left out can exceed the isotropic coupling. In six defects' cells in r²SCAN, four k-points moved the largest isotropic coupling by at most 3%, though in three the gap closed, so a larger cell, which wasn't tried, might not hold the electron so. LAK's and HSE06's values are at r²SCAN's structure, and would differ at their own. No second code has repeated a film.", "lab_check": "Against the largest principal values at ten nuclei, of interstitial Zn in ZnSe, H in CaF₂, muonium in MgO and the radicals ZnH, GaO and InO, HSE06's median miss was 5%, with eight within 30%, which passes our bars of 15% and three quarters. r²SCAN's was 5%, and LAK's 6%. But the only Ga and In among them, in GaO and InO, were 46 and 68% too small in HSE06, 30 and 44% in r²SCAN, and 10 and 12% in LAK. We found no measured coupling of a vacancy, or in a film.", "summary_of": "Hyperfine couplings", "density_g/cm³": 6.19, "cells": 6, "the standard deviation of the whole ESR pattern at charge 0 (with a neutral H atom or a hole on O), in mT": {"values": 9, "how_many_of_those_are_of_a_form_that": {"relaxes to another structure in HSE06, and ionises": 9}, "mean": {"r²SCAN": 21.9, "LAK": 21.1, "HSE06": 24.8}, "standard_deviation": {"r²SCAN": 7.1, "LAK": 6.2, "HSE06": 8.8}, "least": {"r²SCAN": 12.9, "LAK": 13.6, "HSE06": 14.2}, "most": {"r²SCAN": 31.8, "LAK": 30.7}}, "¹H's isotropic coupling at an H that isn't a hydroxyl's at charge 0 (with a neutral H atom or a hole on O), in MHz": {"values": 9, "how_many_of_those_are_of_a_form_that": {"relaxes to another structure in HSE06, and ionises": 9}, "mean": {"r²SCAN": 788, "LAK": 777, "HSE06": 882}, "standard_deviation": {"r²SCAN": 310, "LAK": 319, "HSE06": 274}, "least": {"r²SCAN": 326, "LAK": 312, "HSE06": 442}, "most": {"r²SCAN": 1289, "LAK": 1298, "HSE06": 1315}, "mean_by_the_atom's_neighbours,_or_for_a_hydroxyl's_H_by_its_O's": {"InZn (3 values)": {"r²SCAN": 683, "LAK": 661, "HSE06": 802}, "Zn2 (3 values)": {"r²SCAN": 661, "LAK": 655, "HSE06": 752}}}, "⁶⁷Zn's isotropic coupling at the metal with the most spin at charge 0 (with a neutral H atom or a hole on O), in MHz": {"values": 8, "how_many_of_those_are_of_a_form_that": {"relaxes to another structure in HSE06, and ionises": 8}, "mean": {"r²SCAN": -37, "LAK": -36, "HSE06": -42}, "standard_deviation": {"r²SCAN": 21, "LAK": 20, "HSE06": 29}, "least": {"r²SCAN": -68, "LAK": -63, "HSE06": -94}, "most": {"r²SCAN": -2, "LAK": -4, "HSE06": -2}}}